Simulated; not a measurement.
{"formula": "Ir4ZnAl3", "space_group": "R-3m", "property": "electric field gradients and quadrupole couplings", "method": {"name": "r²SCAN", "program": "dft", "known_error": "These runs use's own PAW data, which differ from the ground state's."}, "notes": ["The gradients are for atoms at rest. Vzz is the tensor's principal value of largest size. A coupling is the size of eQVzz/h, for the isotope's tabulated quadrupole moment Q (Stone, IAEA, INDC(NDS)-0833, 2021). A site's number counts its element's sites in the structure's order.", "Spin–orbit coupling is left out, which can move the gradients at and beside Ir. In our tests it moved some heavy elements' by next to nothing, and Bi's in Bi₂Se₃ by over half."], "caution": "Some of these results are doubtful; see the notes after them.", "structure": {"cell": {"a": 4.231, "c": 20.747}, "sites": [["Ir", "6c", 0, 0, 0.1265], ["Ir", "6c", 0, 0, 0.3766], ["Zn", "3a", 0, 0, 0], ["Al", "3b", 0, 0, 0.5], ["Al", "6c", 0, 0, 0.2512]], "relaxed_in": "r²SCAN", "starting_structure": "a guess, made by putting other elements into another crystal's structure, and relaxing or resizing it with learned potentials"}, "values": {"sites": {"Ir1": {"Vzz_1e21_V_per_m2": -1.29, "asymmetry": 0.0, "Vzz_axis": "along c (along its bonds to Al and Zn)", "isotope": "191Ir", "quadrupole_coupling_size_MHz": 25.4, "highest_NQR_line_MHz": 12.7}, "Ir2": {"Vzz_1e21_V_per_m2": 1.98, "asymmetry": 0.0, "Vzz_axis": "along c (towards a neighbouring Al)", "isotope": "191Ir", "quadrupole_coupling_size_MHz": 39.2, "highest_NQR_line_MHz": 19.6}, "Zn": {"Vzz_1e21_V_per_m2": 0.38, "asymmetry": 0.0, "isotope": "67Zn", "quadrupole_coupling_size_MHz": 1.12, "highest_NQR_line_MHz": 0.335}, "Al1": {"Vzz_1e21_V_per_m2": -0.23, "asymmetry": 0.0, "isotope": "27Al", "quadrupole_coupling_size_MHz": 0.814, "highest_NQR_line_MHz": 0.244}, "Al2": {"Vzz_1e21_V_per_m2": 0.07, "asymmetry": 0.0, "isotope": "27Al", "quadrupole_coupling_size_MHz": 0.25, "highest_NQR_line_MHz": 0.075}}}, "ground_state": {"method": "r²SCAN", "program": "dft", "energy_above_hull_meV_per_atom": 0, "magnetic_order": "none"}, "notes_on_the_results": {"notes": ["At Ir2, a coarser mesh of k-points changes the gradient by 5%.", "By Löwdin's projections in the DFT code, Ir1's d orbitals hold 8.22 electrons, and dxy + dx²−y² − (dxz + dyz)/2 − dz² is −0.05, with z along the axis of Vzz; Ir2's d orbitals hold 8.28 electrons, and dxy + dx²−y² − (dxz + dyz)/2 − dz² is +0.05, with z along the axis of Vzz. These counts move charge from anions to cations, so they compare only between sites with like neighbours, and to about 0.03 electron. A positive imbalance makes Vzz more positive, but uneven p orbitals, which aren't counted, often outweigh it.", "The gradient at Ir1 and Ir2 is less sure than the known error says.", "At Zn, Al1 and Al2, a coarser mesh of k-points may change the gradient by up to a quarter, or by 0.04 × 10²¹ V/m² where it is small."]}, "run_times": {"this_property": ["r²SCAN single point with electric field gradients (8 atoms, 4,000 k-points): 34 s on 4 vCPUs (Intel Xeon).", "r²SCAN single point with electric field gradients on a coarser k-mesh as a check (8 atoms, 1,728 k-points): 24 s on 4 vCPUs (Intel Xeon).", "r²SCAN single point (8 atoms, 864 k-points): 18 s on 4 vCPUs (AMD EPYC).", "Together these used 5.1 vCPU-minutes."]}}